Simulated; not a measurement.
{"material": "amorphous SiO₂/largely crystalline HfO₂ with an oxide layer of 75% Ge and 25% Gd", "family": "dipole layers between amorphous silica and largely crystalline hafnia", "design": {"dopant": "Gd", "codopant": "Ge", "share": 75}, "added_cations_1e14_per_cm2": {"Gd": 1.81, "Ge": 5.44}, "method": "Learned potentials made this structure. NEP89 quenched the two films, and PET-MAD relaxed them, and then, with every mass set to 25 u, melted the middle of the stack at 5000 K, held it at 3200 K for 4.5 ps, cooled it to 1400 K in 9 ps and then to 100 K, and relaxed it. r²SCAN in VASP at 420 eV (PAW, Γ point, dipole correction) then relaxed it for up to 12 steps, towards 0.12 eV/Å. Atoms tagged 0 stayed where the potentials put them, and those tagged 2 moved as one body. A threshold shift is the vacuum step of a blank, which is the same stack with a layer of HfO₂, less this stack's. The learned potential is poor for open 4f shells, so it melted Y in place of Gd, and only the DFT relaxation tells the two apart. There Gd is trivalent, with its 4f electrons held in the core, so their levels are left out of the gap. Our DFT code has no PAW file of Eu, Gd or Yb with 4f in the core, so VASP calculated these cells. The undoped ones are our DFT code's.", "check_against_measurements": "This method missed its check: for six elements, differences between mean shifts were 0.32 V off, where 0.25 was allowed and predicting no change gives 0.44. That supports a large change's direction, and not its size. The other quantities are unchecked. Measured with Gd alone, in other stacks: about −0.35 V from a cap of unknown dose, though +0.11 V without the gate's silicon overlayer (Caraveo-Frescas et al., Applied Physics Letters, 2012). No measured shift was compared for Ge.", "limits": "There is no silicon channel, gate metal or fixed charge, and the layer was put at the interface by hand. The potentials have no explicit long-range electrostatics. PET-MAD's energies favour large dipoles more than r²SCAN's do, so it probably exaggerates differences between layers. The slab's free faces can set its gap. The melt's height is fixed by an assumed volume for each oxide, which the added thickness mostly repeats.", "note": "This is one small glass. Its step scatters from glass to glass by 0.6 to 1.2 V, depending on the layer, so only the mean of many is a prediction. A state's shares are of its weight inside VASP's PAW spheres, and another division would give other shares.", "zero_of_the_shifts": "The blank only adds HfO₂ to HfO₂, which should shift nothing, yet its vacuum step lies 0.26 ± 0.05 V from that of the stack with no layer, for an unknown cause. So the zero of these shifts is unsure by about that much, and those from the blank were mostly more negative than the measured ones. This layer's mean shift is negative from the blank and positive from the stack with no layer, so the calculation doesn't show which way it moves a threshold.", "threshold_shift_of_all_cells_V": {"mean": -0.176, "standard_error": 0.08, "cells": 125, "mean_from_the_stack_with_no_layer": 0.092}, "r2SCAN": {"vacuum_step_hafnia_less_silica_eV": -2.326, "slab_gap_eV": 3.975, "highest_filled_state_shares": {"O": 0.95, "Si": 0.0, "Hf": 0.03, "Ge": 0.01, "Gd": 0.0}, "lowest_empty_state_shares": {"O": 0.14, "Si": 0.0, "Hf": 0.85, "Ge": 0.0, "Gd": 0.0}, "threshold_shift_V": 1.31, "largest_force_left_eV_per_angstrom": 0.083, "dopants": {"Gd": {"effective_coordination_number": 4.76, "oxygen_bond_angstrom": 2.279, "share_of_its_oxygens_on_Si": 0.18, "share_of_its_oxygens_on_Hf": 0.82}, "Ge": {"effective_coordination_number": 4.05, "oxygen_bond_angstrom": 1.779, "share_of_its_oxygens_on_Si": 0.36, "share_of_its_oxygens_on_Hf": 0.68}}, "Si_O_Si_bridges": 42, "oxygens_on_one_Si": 12, "O_O_bonds": 0}, "structure_from_the_learned_potentials": {"cell_angstrom": [10.5, 10.5, 29.0], "elements": "O Si O O O Si Si Si Si O O Si O O O O Si O O O O O O Si O Si O O O O O Si O O O O Si O O Si O O Si O Si Si O O O Si Si Si Si O Si Si O Si O O O Si Si O O O O O O O O O O Hf O O O Hf Hf Hf O O O Hf O O O O Hf Hf Hf Hf O Hf Hf O O O O O Hf Hf O O O Hf Hf Hf O O O O O O O Hf O O O O O O O Hf O O Hf Hf Hf O O Hf O O O O Hf O O O O O O Hf Ge O O Ge O Ge O Gd O Gd O O O O Ge O O Ge O O O O Ge", "tags": "10011101111111000001100011010111011110101011100001010001110100000111000122221112212121111111212211222121222122221112111221121212211122112211221211111111111111111111111", "positions_angstrom": [[6.078, 9.25, 12.565], [4.524, 10.298, 5.728], [1.972, 4.996, 6.274], [3.005, 10.411, 9.604], [1.507, 4.014, 10.126], [6.085, 10.175, 13.884], [3.104, 3.962, 6.844], [10.244, 6.168, 12.895], [6.315, 9.316, 10.933], [10.245, 4.824, 11.982], [8.776, 6.811, 12.514], [0.004, 1.008, 12.43], [0.641, 2.43, 12.082], [4.783, 4.224, 13.374], [4.598, 0.019, 7.366], [3.506, 0.895, 5.065], [0.924, 6.164, 6.739], [7.426, 4.479, 6.121], [9.435, 8.549, 8.438], [5.22, 8.9, 16.836], [6.672, 0.39, 10.773], [1.912, 10.171, 6.67], [0.801, 6.593, 8.308], [9.848, 1.529, 6.072], [2.952, 8.83, 11.666], [8.203, 6.756, 10.984], [3.828, 8.836, 5.504], [7.588, 2.78, 10.186], [4.62, 3.964, 6.177], [2.288, 4.354, 12.574], [2.871, 6.276, 10.352], [10.499, 7.633, 9.22], [3.237, 8.404, 8.023], [1.959, 9.791, 16.246], [3.253, 1.602, 15.434], [5.975, 1.319, 13.662], [1.984, 9.673, 10.662], [7.57, 10.186, 7.321], [4.251, 6.716, 12.69], [2.565, 8.672, 6.548], [8.925, 1.144, 11.979], [9.697, 3.078, 6.479], [3.736, 3.643, 12.298], [7.386, 8.128, 10.678], [4.807, 5.802, 13.92], [2.15, 1.126, 5.948], [9.974, 0.565, 7.385], [9.91, 5.659, 6.355], [6.497, 2.114, 6.708], [2.951, 4.735, 9.854], [7.138, 0.727, 6.138], [8.016, 1.272, 10.644], [8.919, 4.444, 6.827], [8.658, 4.427, 8.446], [4.135, 9.626, 8.651], [7.369, 4.215, 9.409], [5.245, 9.092, 9.71], [0.992, 3.895, 11.662], [6.092, 4.233, 8.323], [0.923, 0.04, 11.501], [2.488, 2.455, 6.844], [8.942, 10.105, 8.204], [6.124, 3.7, 6.78], [1.508, 7.546, 6.065], [8.492, 1.073, 5.293], [6.256, 6.075, 14.515], [8.869, 0.421, 9.572], [7.332, 5.446, 10.493], [3.309, 4.565, 8.309], [6.03, 0.002, 5.192], [0.724, 1.404, 5.215], [3.573, 2.035, 12.548], [3.54, 2.708, 22.117], [5.29, 3.825, 22.398], [0.043, 5.235, 21.917], [5.283, 5.196, 23.867], [2.075, 6.604, 20.084], [7.197, 0.197, 19.829], [6.976, 5.336, 19.808], [7.043, 1.242, 23.508], [7.041, 10.485, 21.926], [0.509, 2.249, 18.036], [1.789, 10.446, 23.88], [5.209, 2.722, 18.203], [7.038, 7.959, 22.109], [5.246, 9.333, 20.014], [1.684, 9.474, 20.339], [0.169, 7.692, 18.781], [0.161, 5.588, 16.333], [3.877, 10.321, 16.531], [0.208, 5.973, 19.957], [3.385, 10.418, 19.815], [3.528, 5.236, 21.917], [9.076, 3.246, 18.267], [8.794, 3.824, 22.401], [8.787, 5.199, 23.868], [4.508, 10.086, 14.467], [5.303, 4.027, 20.173], [8.796, 10.446, 23.878], [5.291, 10.447, 23.881], [5.288, 9.077, 22.408], [3.563, 5.361, 19.836], [3.537, 10.484, 21.924], [1.88, 4.428, 16.432], [0.043, 2.709, 22.119], [3.534, 6.487, 23.502], [1.791, 3.826, 22.405], [0.02, 0.203, 19.789], [0.042, 10.486, 21.92], [0.036, 7.96, 22.112], [5.294, 2.389, 23.928], [1.783, 7.639, 23.932], [7.057, 3.891, 18.205], [5.208, 6.557, 20.112], [8.818, 1.4, 19.504], [3.542, 1.24, 23.508], [4.998, 4.13, 16.619], [3.079, 8.94, 18.318], [7.54, 9.743, 17.971], [1.793, 2.389, 23.935], [5.288, 7.636, 23.93], [8.693, 4.061, 20.213], [5.881, 1.235, 16.809], [7.035, 6.489, 23.497], [3.669, 1.061, 18.156], [7.033, 5.235, 21.913], [4.982, 7.813, 18.442], [8.788, 9.077, 22.404], [0.042, 1.238, 23.508], [1.839, 1.399, 20.047], [3.329, 3.591, 18.558], [8.683, 7.948, 18.366], [7.044, 2.71, 22.114], [8.784, 7.639, 23.929], [8.791, 1.379, 16.66], [1.636, 4.103, 20.288], [1.786, 9.077, 22.405], [3.536, 7.96, 22.118], [7.242, 9.928, 15.01], [10.461, 4.828, 18.377], [1.787, 5.197, 23.879], [8.792, 2.39, 23.935], [8.878, 9.385, 20.241], [0.036, 6.491, 23.502], [4.227, 1.411, 14.024], [3.84, 6.185, 17.891], [0.095, 0.697, 13.993], [1.813, 2.851, 19.043], [8.646, 6.643, 19.901], [2.74, 7.113, 11.901], [1.1, 7.028, 12.546], [7.225, 5.418, 16.282], [3.652, 6.014, 15.044], [0.488, 0.956, 16.022], [10.268, 5.783, 14.436], [8.99, 6.889, 16.745], [4.086, 3.942, 10.747], [6.784, 6.782, 18.13], [1.376, 8.571, 17.582], [0.134, 9.942, 17.902], [1.396, 7.162, 16.595], [3.49, 5.065, 16.48], [9.041, 4.155, 16.439], [1.057, 8.599, 9.898], [9.583, 6.734, 10.157], [5.774, 1.476, 19.675], [7.383, 0.362, 16.516]]}, "structure_after_r2SCAN": {"cell_angstrom": [10.5, 10.5, 29.0], "elements": "O Si O O O Si Si Si Si O O Si O O O O Si O O O O O O Si O Si O O O O O Si O O O O Si O O Si O O Si O Si Si O O O Si Si Si Si O Si Si O Si O O O Si Si O O O O O O O O O O Hf O O O Hf Hf Hf O O O Hf O O O O Hf Hf Hf Hf O Hf Hf O O O O O Hf Hf O O O Hf Hf Hf O O O O O O O Hf O O O O O O O Hf O O Hf Hf Hf O O Hf O O O O Hf O O O O O O Hf Ge O O Ge O Ge O Gd O Gd O O O O Ge O O Ge O O O O Ge", "tags": "10011101111111000001100011010111011110101011100001010001110100000111000122221112212121111111212211222121222122221112111221121212211122112211221211111111111111111111111", "positions_angstrom": [[5.905, 9.147, 12.532], [4.524, 10.298, 5.728], [1.972, 4.996, 6.274], [3.012, 10.384, 9.634], [1.477, 3.876, 10.119], [5.834, 9.947, 13.916], [3.104, 3.962, 6.844], [10.129, 6.043, 12.909], [6.269, 9.288, 10.935], [10.184, 4.778, 11.888], [8.689, 6.734, 12.527], [-0.061, 0.945, 12.405], [0.57, 2.398, 12.216], [4.664, 4.142, 13.415], [4.598, 0.019, 7.366], [3.506, 0.895, 5.065], [0.924, 6.164, 6.739], [7.426, 4.479, 6.121], [9.435, 8.549, 8.438], [4.836, 8.534, 16.897], [6.623, 0.368, 10.843], [1.912, 10.171, 6.67], [0.801, 6.593, 8.308], [9.848, 1.529, 6.072], [2.852, 8.762, 11.701], [8.165, 6.742, 10.98], [3.828, 8.836, 5.504], [7.549, 2.768, 10.174], [4.62, 3.964, 6.177], [2.211, 4.294, 12.569], [2.774, 6.173, 10.415], [10.48, 7.616, 9.218], [3.237, 8.404, 8.023], [1.628, 9.413, 16.326], [2.973, 1.286, 15.507], [5.746, 1.106, 13.813], [1.962, 9.644, 10.658], [7.57, 10.186, 7.321], [4.057, 6.667, 12.813], [2.565, 8.672, 6.548], [8.875, 1.138, 11.962], [9.697, 3.078, 6.479], [3.644, 3.535, 12.332], [7.374, 8.131, 10.707], [4.596, 5.702, 13.992], [2.15, 1.126, 5.948], [9.974, 0.565, 7.385], [9.91, 5.659, 6.355], [6.497, 2.114, 6.708], [2.91, 4.646, 9.862], [7.138, 0.727, 6.138], [7.955, 1.259, 10.64], [8.919, 4.444, 6.827], [8.658, 4.427, 8.446], [4.135, 9.626, 8.651], [7.36, 4.208, 9.398], [5.248, 9.071, 9.684], [0.927, 3.816, 11.651], [6.092, 4.233, 8.323], [0.892, 0.062, 11.432], [2.488, 2.455, 6.844], [8.942, 10.105, 8.204], [6.124, 3.7, 6.78], [1.508, 7.546, 6.065], [8.492, 1.073, 5.293], [6.025, 6.012, 14.609], [8.802, 0.405, 9.571], [7.298, 5.442, 10.473], [3.309, 4.565, 8.309], [6.03, 0.002, 5.192], [0.724, 1.404, 5.215], [3.433, 1.938, 12.636], [3.132, 2.202, 22.128], [4.882, 3.319, 22.409], [-0.365, 4.729, 21.927], [4.876, 4.69, 23.878], [1.657, 6.078, 20.141], [6.849, -0.25, 19.865], [6.595, 4.879, 19.824], [6.635, 0.736, 23.519], [6.633, 9.979, 21.937], [0.16, 1.863, 17.984], [1.381, 9.94, 23.891], [4.843, 2.315, 18.196], [6.63, 7.453, 22.12], [4.861, 8.901, 20.043], [1.276, 8.972, 20.382], [-0.209, 7.217, 18.845], [-0.18, 5.159, 16.306], [3.542, 9.959, 16.517], [-0.212, 5.472, 19.975], [2.974, 9.908, 19.832], [3.12, 4.73, 21.928], [8.721, 2.798, 18.248], [8.386, 3.318, 22.412], [8.379, 4.692, 23.879], [4.246, 9.825, 14.466], [4.908, 3.572, 20.187], [8.388, 9.94, 23.889], [4.883, 9.94, 23.892], [4.88, 8.57, 22.419], [3.171, 4.906, 19.851], [3.129, 9.978, 21.935], [1.562, 4.066, 16.347], [-0.365, 2.203, 22.13], [3.126, 5.981, 23.513], [1.383, 3.32, 22.416], [-0.379, -0.334, 19.836], [-0.366, 9.98, 21.931], [-0.372, 7.454, 22.123], [4.886, 1.883, 23.938], [1.375, 7.133, 23.942], [6.71, 3.48, 18.218], [4.81, 6.103, 20.124], [8.504, 0.916, 19.558], [3.134, 0.733, 23.519], [4.645, 3.753, 16.633], [2.688, 8.441, 18.401], [7.181, 9.314, 18.007], [1.385, 1.882, 23.946], [4.88, 7.13, 23.941], [8.321, 3.594, 20.228], [5.516, 0.856, 16.815], [6.627, 5.983, 23.508], [3.358, 0.584, 18.222], [6.625, 4.729, 21.923], [4.618, 7.384, 18.468], [8.38, 8.571, 22.415], [-0.366, 0.731, 23.519], [1.428, 0.876, 20.005], [2.952, 3.135, 18.566], [8.322, 7.494, 18.402], [6.636, 2.204, 22.125], [8.376, 7.132, 23.94], [8.418, 1.005, 16.76], [1.235, 3.578, 20.32], [1.378, 8.571, 22.416], [3.128, 7.453, 22.129], [6.954, 9.591, 15.054], [10.096, 4.38, 18.371], [1.379, 4.691, 23.889], [8.384, 1.883, 23.946], [8.476, 8.883, 20.272], [-0.372, 5.984, 23.512], [3.982, 1.193, 14.104], [3.459, 5.77, 17.934], [-0.019, 0.482, 13.936], [1.45, 2.364, 19.05], [8.254, 6.168, 19.921], [2.592, 7.044, 11.941], [0.975, 6.952, 12.648], [6.899, 5.024, 16.28], [3.428, 5.8, 15.126], [0.131, 0.561, 16.021], [10.065, 5.504, 14.411], [8.661, 6.447, 16.79], [4.019, 3.826, 10.778], [6.416, 6.377, 18.171], [1.004, 8.127, 17.629], [-0.285, 9.453, 17.931], [1.015, 6.748, 16.617], [3.158, 4.728, 16.46], [8.733, 3.723, 16.419], [1.046, 8.565, 9.901], [9.556, 6.744, 10.172], [5.554, 1.1, 19.605], [7.021, -0.032, 16.592]]}, "run_times": ["melt and quench of 2 cells with the learned potential PET-MAD, 64 runs (167 atoms): 2,115 to 6,260 s each on 4 vCPUs (AMD EPYC, Intel Xeon).", "r²SCAN relaxation in VASP, 127 runs (167 atoms): 898 to 16,058 s each on 16 vCPUs (AMD EPYC, Intel Xeon).", "HSE06 single point in VASP, 4 runs (167 atoms): 1,691 to 2,529 s each on 16 vCPUs (AMD EPYC).", "r²SCAN relaxation in VASP, with no result as it passed its time limit: 24,004 s on 16 vCPUs (AMD EPYC)."]}